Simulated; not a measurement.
{"fragment": "iPr-dad", "formula": "C8H16N2", "abbreviations": {"iPr-dad": "1,4-diisopropyl-1,4-diazabutadiene, C8H16N2"}, "face": "CoSi₂(111)", "about": "Part of a network of reactions for the thermal atomic layer deposition of CoSi2 on itself. The slab was cut from the crystal at rev-vdW-DF2's lattice (a = 5.349 Å), and is 10.7 Å thick, with its lowest 50% of atoms held and Si outermost. In rev-vdW-DF2 it had the lowest surface energy of 18 endings of 9 low-index faces that aren't polar, each in its smallest cell, at chemical potentials midway between those of the film's equilibria with its two neighbouring solids. In rev-vdW-DF2's tests of this slab with Cl, CO and an adatom, a finer k-mesh than the energies' moved an energy of adsorption by up to 0.02 eV (1.6%), a wider cell (where the site was the same) by 0.01 eV (1.2%), and more held layers by 0.09 eV (7.5%), where the percentages are of those energies' mean size.", "method": "Plane-wave PAW DFT. rev-vdW-DF2 made the structures and vibrations, from starts that learned potentials proposed, and r²SCAN+rVV10, optB88-vdW and RPBE are single points on those structures. optB88-vdW is close kin to rev-vdW-DF2, so their agreement shows little, and RPBE has no dispersion, so it binds large fragments too weakly. A star marks what is adsorbed. Each fragment is alone in its cell on a clean face, where a film that grows is crowded and rough. Energies are electronic, with no zero-point energy unless they say so. The slab is Co48Si96, with its lowest 72 atoms held, in a cell of 1.49 nm² by 27.5 Å, with a dipole correction. Its k-mesh is 2×2 shifted for structures and 3×3 shifted for energies, which are extrapolated from a Gaussian smearing of 0.2 eV. Each energy had a search for lower electronic states. rev-vdW-DF2's also tested for a magnet, and the other methods have spin only where it found one. Free molecules and solids were relaxed in rev-vdW-DF2 too, in cells and meshes of their own, and each method has one cutoff for them and the slab. Atoms count as bonded within 1.22 times the sum of their covalent radii plus 0.1 Å, and hollows of different stacking aren't told apart. Wavenumbers are with the slab held still, so by the reduced mass the stretch of a bond to one of its atoms is too low, by up to about half where that atom is much the lighter.", "search": "The learned potential PET-MAD relaxed 112 starts, which were made by docking it at random sites. It then tried 96 changes to the lowest. Another learned potential relaxed 144 more starts. DFT relaxed 4 of the proposed structures.", "known_errors": ["Against 9 binding energies of H, O and small molecules on Ru, Rh and Ir, derived from measurements, the mean absolute error was 0.33 eV (29% of the mean size) in rev-vdW-DF2, 0.49 (43%) in r²SCAN+rVV10, 0.33 (29%) in optB88-vdW and 0.29 (25%) in RPBE. In rev-vdW-DF2, all of them were too strong. RPBE's error is mostly that of NH₃ and two alkanes, which it binds too weakly or not at all. In rev-vdW-DF2, 7 differences between them of over 0.2 eV (0.61 on average) were 25% off, and 100% had the right sign. So rev-vdW-DF2 missed our pass mark (0.2 eV and 25%, with differences under 50% off and 85% right in sign). Trends between faces are barely tested. No measured case had a halogen, a precursor or a large ligand, or was on Mo or a compound.", "A random 75 early fragments were searched again, about three times as hard and from another seed. In rev-vdW-DF2 that found a state over 0.1 eV lower (3% of a mean formation energy) in 6 of them, by at most 0.8 eV. The larger ones among them had had about 50 to 65 starts on PET-MAD, where later ones have 112."], "adsorption_energy_eV": {"reaction": "iPr-dad(g) → iPr-dad*", "rev-vdW-DF2": -2.54, "r²SCAN+rVV10": -3.06, "optB88-vdW": -2.55, "RPBE": -0.26, "range": "2.80 eV, 133% of their mean size (0.52 eV without RPBE)", "signs": "agree"}, "formation_energy_eV": {"reaction": "8 CH4(g) + 2 NH3(g) → iPr-dad* + 11 H2(g)", "rev-vdW-DF2": 5.75, "r²SCAN+rVV10": 6.34, "optB88-vdW": 5.63, "RPBE": 9.34, "range": "3.71 eV, 55% of their mean size (0.71 eV without RPBE)", "signs": "agree"}, "desorption": {"about": "Whole, by detailed balance with an ideal gas, assuming that every collision sticks with no barrier, on 15 sites a nm². It may react sooner. The adsorbate's atoms vibrate harmonically on a rigid slab, with imaginary modes and those under 50 cm⁻¹ raised to that, which understates the entropy of what is loosely bound.", "°C": [200, 300, 400], "rev-vdW-DF2_zero_point_change_on_adsorbing_eV": 0.08, "free_energy_of_adsorption_at_10_Pa_eV": {"rev-vdW-DF2": [-0.88, -0.55, -0.22], "r²SCAN+rVV10": [-1.4, -1.07, -0.74], "optB88-vdW": [-0.89, -0.55, -0.23]}, "log10_rate_constant_per_s": {"rev-vdW-DF2": [-5.6, -1.1, 2.1], "r²SCAN+rVV10": [-11.1, -5.6, -1.8], "optB88-vdW": [-5.6, -1.1, 2.1], "range": [5.5, 4.5, 3.9]}, "unbound_at_this_structure_or_too_weakly_bound_for_a_rate_in": ["RPBE"]}, "in_rev-vdW-DF2": {"bonded": "N to 1 Co and 1 Si (×2)", "bonds_to_the_slab_Å": {"N11–Si(s)": [1.83], "N11–Co(s)": [2.17], "N16–Si(s)": [1.81], "N16–Co(s)": [2.25]}, "own_bonds_Å": {"C1–C5": 1.52, "C5–C7": 1.53, "C5–N11": 1.51, "N11–C12": 1.43, "C12–C14": 1.34, "C14–N16": 1.41, "N16–C17": 1.51, "C17–C19": 1.53, "C17–C23": 1.53}, "bader_charge_e": -1.28, "bader_charges_e": {"C1": 0.02, "C5": 0.29, "C7": 0.01, "N11": -1.32, "C12": 0.3, "C14": 0.33, "N16": -1.36, "C17": 0.29, "C19": 0.01, "C23": 0.02}, "work_function_eV": {"clean": 5.15, "with_it": 4.18}, "d_band_centre_of_the_bonded_atoms_when_clean_eV": -1.25, "largest_move_of_a_slab_atom_Å": 0.21, "wavenumbers_cm-1": "68 82 91 102 120 126 152 180 204 217 228 239 248 263 285 316 325 380 407 434 501 515 561 640 728 751 825 844 892 901 903 913 923 924 944 950 1052 1105 1106 1111 1131 1153 1158 1287 1291 1301 1337 1343 1344 1353 1363 1367 1384 1420 1423 1427 1431 1442 1445 1450 1453 1636 2930 2931 2933 2935 2941 2944 2996 2998 3005 3007 3008 3009 3013 3014 3046 3067", "poses_and_their_eV_above_it_on_the_structures_mesh": [["N to 1 Co and 1 Si (×2)", 0.0], ["N to 1 Si (×2); C to 1 Co", 0.23]], "structure_Å": "C1 0.00 0.00 3.14; H2 -0.32 0.85 2.52; H3 -0.87 -0.36 3.71; H4 0.75 0.36 3.86; C5 0.56 -1.14 2.30; H6 -0.23 -1.51 1.63; C7 1.03 -2.31 3.16; H8 0.15 -2.77 3.64; H9 1.71 -1.99 3.96; H10 1.52 -3.08 2.55; N11 1.64 -0.62 1.37; C12 2.78 -0.19 2.11; H13 3.23 -0.97 2.74; C14 3.41 0.99 2.13; H15 4.28 1.05 2.79; N16 3.15 2.19 1.43; C17 3.23 3.40 2.32; H18 3.20 4.26 1.64; C19 4.53 3.47 3.12; H20 4.66 4.50 3.48; H21 5.41 3.22 2.51; H22 4.52 2.81 4.00; C23 2.01 3.47 3.23; H24 1.08 3.47 2.64; H25 2.04 4.39 3.83; H26 1.98 2.61 3.93; Co(s) 1.01 0.32 -0.48; Si(s) 2.13 -1.69 -0.04; Co(s) 4.29 2.20 -0.50; Si(s) 2.01 2.26 0.02"}, "run_times": ["a search for a fragment's poses with the learned potential PET-MAD (170 atoms): 1,778 s on 16 vCPUs (AMD EPYC).", "relaxations with a learned potential, and not DFT (170 atoms): 37 s on one shared H100.", "rev-vdW-DF2 relaxation of a slab, 5 runs (144 to 170 atoms): 66 to 344 s each on 16 vCPUs (AMD EPYC).", "rev-vdW-DF2 single point on a slab, with a search for lower electronic states, 3 runs (144 to 170 atoms): 46 to 708 s each on 16 vCPUs (AMD EPYC).", "r²SCAN+rVV10 single point on a slab, with a search for lower electronic states, 2 runs (144 to 170 atoms): 250 to 345 s each on 16 vCPUs (AMD EPYC).", "optB88-vdW single point on a slab, with a search for lower electronic states, 2 runs (144 to 170 atoms): 77 to 118 s each on 16 vCPUs (AMD EPYC).", "RPBE single point on a slab, with a search for lower electronic states, 2 runs (144 to 170 atoms): 100 to 107 s each on 16 vCPUs (AMD EPYC, Intel Xeon).", "rev-vdW-DF2 force constants of an adsorbate by finite differences in the DFT code, 5 runs (170 atoms): 632 to 1,630 s each on 16 vCPUs (AMD EPYC, Intel Xeon)."]}